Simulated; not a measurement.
{"formula": "Cs3Pb4F12", "space_group": "Im-3m", "property": "orbital make-up of the electronic states", "method": {"name": "r²SCAN, with Löwdin's projections of the states", "program": "our DFT code", "known_error": "In our tests on 61 crystals, our DFT code and VASP agreed within 0.05 eV on a centre and 1 point on a share nine times in ten, but another choice of orbitals often changes a share by 10 to 60% of itself, and typically moves a centre by 0.1 eV, or by 0.3 for an early metal's d and 0.7 for a metal's p."}, "notes": ["Our DFT code projects the states on free atoms' orbitals, made orthogonal by Löwdin's method, and our own script averages over energy, so counts and shares are approximate.", "A shell's centre is the mean energy of the middle 80% of its filled states, over all its element's atoms, and its marks are the means around their 10% and 90% points. Its count includes its share of the bonds, so a formally empty shell has one too.", "What a shell has below the lowest energy that is counted, as in the 2s bands of N, O and F, is left out, so its count can be short.", "Energies are from the Fermi level, and states are counted down to −12 eV, or −17 for Cs 5p and Pb 6s. A shell may have gaps between its marks, so its centre is a mean and needn't be a level. Weight in a distant band can pull a mark far out, and the centre too.", "Densities of states are of both spins, and are converged to about 5%, except beside narrow peaks and in dips. Those at the Fermi level are averaged over about 0.1 eV, so beside a steep edge they take in its tail.", "The empty d shell of Cs isn't projected on, though those of Ca, Sr and Ba are. So the other atoms' figures take in part of that weight, and can read up to about a fifth higher than they would beside one of those three.", "The rest of the states lies in shells that aren't named, such as most elements' outer s, or in no orbital, as between the atoms. Most metals' empty p shells aren't projected on, so their neighbours' counts and shares take in part of that weight.", "These states are calculated without spin–orbit coupling, which would split Cs 5p and Pb 6p."], "caution": "The crystal's structure or ground state is in some doubt; see the notes after the results.", "values": {"filled_shells": {"Cs 5p": {"electrons_per_atom": 5.9, "centre_eV": -7.0, "lower_mark_eV": -7.1, "upper_mark_eV": -6.3}, "Pb 6s": {"electrons_per_atom": 1.8, "centre_eV": -5.19, "lower_mark_eV": -7.9, "upper_mark_eV": -0.5}, "Pb 6p": {"electrons_per_atom": 0.7, "centre_eV": -4.24, "lower_mark_eV": -6.2, "upper_mark_eV": -2.2}, "F 2p": {"electrons_per_atom": 5.7, "centre_eV": -3.33, "lower_mark_eV": -5.0, "upper_mark_eV": -2.6}}, "states_at_the_fermi_level_per_eV_per_atom": 0.15, "mean_states_per_eV_per_atom_in_ranges_from_the_fermi_level": {"−1.5 to 0 eV": 0.18, "−0.3 to 0 eV": 0.17, "0 to 0.3 eV": 0.1, "0 to 1.5 eV": 0.035}, "shares_at_the_fermi_level_percent": {"F 2p": 54, "Pb 6s": 40, "Pb 6p": 4, "the rest": 2}, "states_at_the_fermi_level_per_eV_per_atom_of_its_element": {"Pb 6s": 0.29, "Pb 6p": 0.028, "F 2p": 0.13}}, "structure": {"cell": {"a": 9.494}, "sites": [["Cs", "6b", 0, 0.5, 0.5], ["Pb", "8c", 0.25, 0.25, 0.25], ["F", "24h", 0, 0.2615, 0.2615]], "relaxed_in": "r²SCAN", "starting_structure": "a calculated one from the Alexandria database"}, "ground_state": {"method": "r²SCAN", "program": "our DFT code", "energy_above_hull_meV_per_atom": 46, "magnetic_order": "none"}, "notes_on_the_results": {"notes": ["Within 1.5 eV of the Fermi level the density of states, per eV and atom and averaged over about 0.1 eV, is highest (0.22) at −1.00 eV. It stays above half of that from −1.43 to +0.13 eV. Within 1.5 eV of the Fermi level it is lowest (0.000) at the upper end of that range.", "The remaining notes are on the crystal's structure and ground state.", "The crystal's relaxation began in space group Im-3 with 19 atoms in the primitive cell, and ended within 0.03 Å of the higher symmetry of space group Im-3m.", "In our runs, under 1% of the halogen-rich crystals that began from a measured structure were metals without moments. So the real crystal may distort, split its valences or take moments, and have a gap, though HSE06 seldom opened one in such a metal's own structure."]}, "run_times": {"this_property": ["Our DFT code, r²SCAN single point with density of states (19 atoms, 6×6×6 k-mesh, 10×10×10 k-mesh for the density of states): 26 s on 16 vCPUs (Intel Xeon)."]}}